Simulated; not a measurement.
{"formula": "CsKCeS3", "space_group": "C2/c", "property": "effective masses", "method": {"name": "r²SCAN+rVV10 without spin–orbit coupling or phonons, as the bare bands' conductivity masses, averaged over each edge's carriers at 300 K", "program": "The DFT code and BoltzTraP2 26.3.1"}, "notes": ["A carrier's mass is the harmonic mean over directions.", "The distance to the next band is the least at one k-point, among the states within 0.1 eV of the edge.", "A density-of-states mass gives the effective density of states at 300 K, and can lie under the conductivity mass where a band isn't parabolic.", "Values are capped at 50 mₑ. A heavier mass is only rough, and the interpolation's noise can make it far too light.", "Coordinates of k are in the reciprocal axes of the conventional cell.", "The remaining notes are on the crystal's structure and ground state.", "r²SCAN leaves the 4f electron of trivalent Ce at the Fermi level, which can make an insulator a metal. A partly filled 4f shell has several states in r²SCAN, and a calculation can end in one that is up to 0.1 eV per atom above the lowest.", "The gap in r²SCAN+rVV10 is typically 20 to 30% too narrow, by our tests."], "caution": "Some of these results are doubtful; see the notes after them.", "values": {"electron_mass_mₑ": "over 50", "electron_masses_by_direction_mₑ": {"along c": "over 50", "normal to the bc plane": "over 50", "along b": "over 50"}, "electron_density_of_states_mass_mₑ": 32, "effective_density_of_conduction_states_at_300_K_per_cm3": 4.5e+21, "conduction_bottom_at": "zone-boundary point k = (0.5, 0.5, 0)", "distance_to_the_next_conduction_band_eV": 0.0, "hole_mass_mₑ": 2.6, "hole_masses_by_direction_mₑ": {"at 5° from c": 1.3, "at 5° from the normal to the bc plane": 3.8, "along b": 8.7}, "hole_density_of_states_mass_mₑ": 3.7, "effective_density_of_valence_states_at_300_K_per_cm3": 1.8e+20, "valence_top_at": "near k = (0, 0.5, 0)", "distance_to_the_next_valence_band_eV": 0.0}, "structure": {"cell": {"a": 7.487, "b": 15.294, "c": 7.331, "beta": 103.59}, "sites": [["Cs", "4e", 0, 0.2464, 0.25], ["K", "4e", 0, 0.9209, 0.25], ["Ce", "4e", 0, 0.5567, 0.25], ["S", "4e", 0, 0.7221, 0.25], ["S", "8f", 0.2182, 0.4524, 0.5008]], "relaxed_in": "r²SCAN+rVV10", "starting_structure": "a calculated one from the Alexandria database"}, "ground_state": {"method": "r²SCAN+rVV10", "program": "dft", "energy_above_hull_meV_per_atom": 94, "magnetic_order": "none"}, "notes_on_the_results": {"notes": ["Electrons, whose edge lies at the zone-boundary point k = (0.5, 0.5, 0): 63 mₑ along c, 220 normal to the bc plane and 1200 along b, with a harmonic mean of 140. Their density-of-states mass, with all bands and valleys, is 31.6 mₑ. At the edge's own wavevector, the next band lies 0.04 eV higher. Among the states within 0.1 eV of the edge, that vertical distance falls to zero.", "The conduction band may be cerium's 4f, which r²SCAN misplaces.", "The remaining notes are on the crystal's structure and ground state.", "Its Ce comes out tetravalent, with no moment, which is doubtful in a compound without N, O, F or Cl: in our tests Ce was trivalent in all 30 such compounds that had a gap and a measured structure, though most of their formulas ask for that. So the real crystal, if it exists, may have moments on Ce, and then a narrower gap or none, whatever the method's usual error."], "on_the_method": {"known_error": "We have no test on bands as narrow as its electrons', whose masses depend strongly on the functional, and whose real carriers often hop as small polarons."}}, "run_times": {"this_property": ["r²SCAN+rVV10 single point with band energies, 5 runs (12 atoms, 24 k-points): from 14 s (bands at 46 k-points) to 29 s (bands at 320 k-points) on 16 vCPUs (Intel Xeon), summing to 1.9 min.", "BoltzTraP2, band interpolation and Boltzmann transport (12 atoms, 20 bands, 540 irreducible k-points): 8 s on 4 vCPUs (Intel Xeon).", "Together these used 31 vCPU-minutes."]}}